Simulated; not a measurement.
{"formula": "La2MnVS6", "space_group": "P2_1/c", "property": "electronic permittivity and Born charges", "method": {"name": "HSE06 perturbation theory, with the ions held, on the structure from r²SCAN, in its magnetic order", "program": "dft", "known_error": "In our tests of HSE06 on 15 magnetic insulators, beside four in which it gave no value or didn't finish, the electronic permittivity was typically 6% from the measured one, and no crystal's mean error was much over 10%, except in two compounds of Eu, whose values were 20 and 51% too high."}, "notes": ["HSE06, or a U, can also open a gap in a crystal that is really a metal, and an insulator's response then doesn't apply to it.", "The indices and the reflectance, at normal incidence, hold well below the gap and above the vibrations, and the polarisability is by Clausius and Mossotti's relation. A single permittivity is a mean over directions, and the single index and the reflectance follow from the mean electronic permittivity. The principal indices are listed lowest first, and the birefringence is their spread.", "Tensors have x along a and y in the plane of a and b, and a Born tensor is that of the atom at its site's listed position, with a row for each direction of the field. An element's sites are numbered in the structure's order.", "The structure's stability wasn't tested in HSE06.", "The remaining notes are on the crystal's structure and ground state.", "r²SCAN can give a metal moments that are too large, or that the real one lacks, and can choose the wrong order."], "caution": "Some of these results are doubtful; see the notes after them.", "values": {"electronic_permittivity": 10.5, "refractive_index": 3.24, "principal_refractive_indices": [3.012, 3.123, 3.562], "birefringence": 0.55, "reflectance_below_the_gap": 0.279, "electronic_polarisability_Å3_per_formula_unit": 38.2, "electronic_permittivity_tensor": [[9.07, 0, -0.04], [0, 9.75, 0], [-0.04, 0, 12.7]], "born_charges_e": [{"site": "La", "mean": 4.07, "tensor": [[4.15, -0.7, 0.02], [0.04, 4.03, -0.05], [-0.07, -0.17, 4.04]]}, {"site": "Mn", "mean": 3.05, "tensor": [[2.63, -0.37, 0.28], [0.11, 3.14, 0], [-0.59, -0.02, 3.38]]}, {"site": "V", "mean": 3.36, "tensor": [[2.11, -0.48, -0.74], [1.16, 4.02, 0.03], [2.28, -1.61, 3.96]]}, {"site": "S1", "mean": -2.26, "tensor": [[-1.71, -0.17, 0.05], [-0.09, -1.63, 0.23], [-0.82, 0.45, -3.44]]}, {"site": "S2", "mean": -2.63, "tensor": [[-2.64, 0.23, -0.21], [0.78, -2.83, 0.06], [-0.4, 0.09, -2.41]]}, {"site": "S3", "mean": -2.4, "tensor": [[-2.18, -0.59, 0.38], [-0.44, -3.15, 0.31], [0.45, -0.06, -1.86]]}]}, "structure": {"cell": {"a": 6.416, "b": 7.18, "c": 11.149, "beta": 124.96}, "sites": [["La", "4e", 0.2862, 0.0975, 0.7494], ["Mn", "2a", 0, 0, 0], ["V", "2d", 0.5, 0, 0.5], ["S", "4e", 0.1457, 0.0209, 0.249], ["S", "4e", 0.2393, 0.6837, 0.049], ["S", "4e", 0.3641, 0.191, 0.0467]], "relaxed_in": "r²SCAN", "starting_structure": "a calculated one from the Alexandria database"}, "ground_state": {"method": "r²SCAN", "program": "dft", "energy_above_hull_meV_per_atom": 22, "magnetic_order": "ferromagnetic"}, "notes_on_the_results": {"notes": ["Those differ slightly, which adds to the error of any difference between the runs, and can by itself fail a check.", "The field's first k-mesh was too coarse, so HSE06's response is from a finer one.", "The crystal has no gap in r²SCAN, and a separate run found one of 0.67 eV in HSE06.", "Where the gap without exact exchange is narrow or closed, as it is here, HSE06's electronic permittivity can be far off.", "The remaining notes are on the crystal's structure and ground state.", "The ground state's bands, in r²SCAN, touch or overlap only slightly, and that functional can close a real gap."]}, "run_times": {"this_property": ["HSE06 single point (20 atoms, 24 k-points, spin-polarised): 2.6 min on 16 vCPUs (Intel Xeon).", "HSE06 DFPT permittivity and Born charges with their ground state (20 atoms, 24 k-points, spin-polarised): 52 min on 32 vCPUs (Intel Xeon).", "PBEsol+U single point, 12 runs (20 atoms, spin-polarised): from 16 s (12 k-points, light settings) to 34 s (24 k-points) on 4 vCPUs (Intel Xeon), summing to 5.0 min.", "PBEsol+U single point (20 atoms, 200 k-points, spin-polarised): 49 s on 16 vCPUs (Intel Xeon).", "PBEsol+U search for the lowest filling of the orbitals, 2 runs (20 atoms, 8 k-points, spin-polarised, light settings): 31 s to 4.9 min each on 4 vCPUs (Intel Xeon).", "PBEsol+U single point with band energies, 4 runs (20 atoms, 200 k-points, spin-polarised): from 40 s (bands at 5 k-points) to 88 s (bands at 171 k-points) on 16 vCPUs (Intel Xeon), summing to 3.9 min.", "HSE06 DFPT permittivity and Born charges with their ground state (20 atoms, 72 k-points, further k-points of its own for the field's response, spin-polarised): 60 min on 32 vCPUs (Intel Xeon).", "Together these used 63 vCPU-hours."]}}